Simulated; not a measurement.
{"formula": "Rh2S3", "space_group": "Pbcn", "property": "the gap in a hybrid made for molecules, with unscreened exchange at long range", "method": {"name": "a long-range corrected hybrid, starting from the crystal as relaxed in r²SCAN", "program": "dft", "settings": {"hybrid": "CAM-B3LYP"}, "run_in": "CAM-B3LYP", "as_run": ["The DFT code calculated the crystal as relaxed in r²SCAN, with no atom moved, in CAM-B3LYP, which has 19% exact exchange at short range and 65% at long range, with parameters fitted to molecules."], "in_general": "CAM-B3LYP (Yanai et al., 2004) and LC-ωPBE (Vydrov and Scuseria, 2006) lack a crystal's screening. Spin–orbit coupling and zero-point motion are left out. Allowing for those, in our tests CAM-B3LYP's gaps were 1 to 3 eV too wide in semiconductors and main-group oxides, and LC-ωPBE's 4 to 5, reaching 5 and 7 with partly filled d shells. CAM-B3LYP was within about 1 eV in alkali halides and alkaline-earth fluorides. The DFT code gives the levels and the moments. Our own scripts find the band edges, taking levels between the k-mesh's points from a like hybrid of shorter range."}, "notes": ["The DFT code calculated the crystal as relaxed in r²SCAN, with no atom moved, in CAM-B3LYP, which has 19% exact exchange at short range and 65% at long range, with parameters fitted to molecules."], "structure": {"cell": {"a": 8.513, "b": 6.005, "c": 6.163}, "sites": [["Rh", "8d", 0.1064, 0.2487, 0.0327], ["S", "4c", 0, 0.548, 0.25], ["S", "8d", 0.1515, 0.1092, 0.3935]], "relaxed_in": "r²SCAN", "starting_structure": "a measured one from the Crystallography Open Database"}, "values": {"band_gap_by_CAM-B3LYP_in_eV": 3.67}, "notes_on_the_results": {"notes": ["Band gap (CAM-B3LYP): 3.67 eV, direct, at Γ. r²SCAN's own gap is 0.46 eV, and direct."]}, "run_times": {"this_calculation": ["CAM-B3LYP single point (20 atoms, 64 k-points): 7.7 min on 16 vCPUs (AMD EPYC).", "The DFT code, double-range-separated hybrid single point with band energies (20 atoms, 64 k-points, bands at 1 k-point): 3.7 min on 16 vCPUs (AMD EPYC).", "Together these used 3.0 vCPU-hours."]}}